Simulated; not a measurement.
{"formula": "Cs4IrO4", "space_group": "I4/m", "property": "refractive index and optical absorption", "method": {"name": "r²SCAN+rVV10 by independent particles, moved to HSE06's gap, without excitons, local fields, phonons or spin–orbit coupling", "program": "dft", "known_error": "We have no test on magnets, and in our tests on 54 other crystals with direct gaps over 1.2 eV, it missed the refractive index measured below the gap by 3% on average."}, "notes": ["Spin–orbit coupling, which is left out, may change the gap and this spectrum.", "The onsets share the error of HSE06's gap. In our one test on a magnet of a 4d or 5d metal HSE06's gap was about 2 eV wider than the measured one, and in 44 magnetic insulators of 3d metals it missed by 0.7 eV on average.", "The remaining notes are on the crystal's structure and ground state.", "Without a U, the gap in r²SCAN+rVV10 of a compound with moments on an open d shell can be several times too narrow.", "With spin–orbit coupling a gap in r²SCAN+rVV10 is usually too narrow, so it needn't be nearer the real one than the gap without.", "The magnetic orders were compared without spin–orbit coupling, which is strong on Ir, and can change which is lowest.", "r²SCAN+rVV10 can choose the wrong magnetic order, or give one to a crystal that really has none."], "caution": "Some of these results are doubtful; see the notes after them.", "values": {"refractive_index_at_long_wavelengths": 1.97, "electronic_permittivity": 3.9, "refractive_index_at_589_nm": 2.06, "refractive_index_at_589_nm_by_polarisation": {"across c": 2.13, "along c": 1.92}, "birefringence_at_long_wavelengths": 0.189, "birefringence_at_589_nm": 0.209, "abbe_number": null, "onset_of_direct_absorption_at_1_per_μm_eV": 2.87, "onset_above_band_gap_eV": 0.6, "onset_of_direct_absorption_at_10_per_μm_eV": 3.03, "direct_absorption_at_589_nm_per_μm": 0, "efficiency_of_an_ideal_solar_cell_0.5_μm_thick_by_direct_absorption_percent": 2.5}, "structure": {"cell": {"a": 8.577, "c": 5.827}, "sites": [["Cs", "8h", 0.2038, 0.402, 0], ["Ir", "2a", 0, 0, 0], ["O", "8h", 0.069, 0.7871, 0]], "relaxed_in": "r²SCAN+rVV10", "starting_structure": "a calculated one from the Alexandria database"}, "ground_state": {"method": "r²SCAN+rVV10", "program": "dft", "energy_above_hull_meV_per_atom": 9, "magnetic_order": "antiferromagnetic"}, "notes_on_the_results": {"notes": ["Every transition is moved up by 1.31 eV, which makes the least direct gap 2.35 eV, as in HSE06. The band gap in HSE06 is 2.27 eV, and without phonons nothing is absorbed between the two.", "The transition across r²SCAN+rVV10's least direct gap is forbidden or nearly so: its Kane energy 2|p|²/m is under 0.01 eV. No transition at that point up to 3.0 eV higher has a mean Kane energy of 1 eV.", "Direct absorption that is under 1 per μm, but can still matter in a thick piece, begins at the least direct gap of 2.35 eV.", "Some polarisation reaches 1 per μm at 2.86 eV, and at 3.03 eV all of them do, a spread of 0.17 eV. In between, the strongest absorption falls back to 0.19 per μm, at 2.98 eV.", "Up to 9 eV, the mean ε₂, smoothed by 0.1 eV, has 6 peaks, of which the lowest in energy and the most prominent are 1.2 at 3.1 eV, 5.8 at 4.0 eV, 4.9 at 4.6 eV and 3.3 at 5.0 eV.", "The mean index rises by 0.0872 from 656 to 486 nm, for an Abbe number of 12.2, which doesn't count, since the crystal absorbs at or near those wavelengths.", "Sunlight (AM1.5G) offers 9.4 mA/cm² above the band gap of 2.27 eV, of which a film 500 nm thick on a mirror, with no reflection at its front, absorbs 1.4 by direct transitions. With only the radiative loss of a perfect absorber with that gap, a film's efficiency would be 2.5%. That is as uncertain as the absorption near the edge.", "The shift exceeds the gap that it corrects, so the strength of the absorption near the edge is uncertain. Where that absorption is strong, the index is uncertain too, even at long wavelengths. In a magnet one shift for all transitions is crude, and those within an ion's own shell, which colour many such crystals, are missing. If p, d or f levels of Ir form a band edge, spin–orbit coupling mixes them, which can brighten a weak or forbidden transition, though not one that parity forbids, and can shrink the spread between polarisations.", "The order of its spins splits polarisations that the given structure makes alike, so the spread of the onsets is unsure, and the birefringence may owe something to that order.", "The remaining notes are on the crystal's structure and ground state.", "The crystal lies 9 meV per atom above another structure of this formula, one from the Materials Project in space group C2/m."]}, "run_times": {"this_property": ["HSE06 single point with band energies (18 atoms, 18 k-points, bands at 9 k-points, spin-polarised): 68 s on 16 vCPUs (Intel Xeon).", "r²SCAN+rVV10 single point with independent-particle optics (18 atoms, 128 k-points, 32-point k-mesh for the optics, 166 bands, k·p interpolation between the k-points, spin-polarised): 1.9 min on 16 vCPUs (Intel Xeon).", "r²SCAN+rVV10 single point with independent-particle optics (18 atoms, 128 k-points, 1 k-point for the optics, 37 empty bands, spin-polarised): 85 s on 16 vCPUs (Intel Xeon).", "Together these used 71 vCPU-minutes."]}}